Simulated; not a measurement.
{"formula": "TiCr3Ga2C2", "space_group": "P3m1", "property": "plasma frequency and Fermi velocity", "method": {"name": "r²SCAN", "program": "The DFT code and BoltzTraP2 26.3.1", "known_error": "In our tests on 28 metals, its plasma frequencies missed the measured ones by 13% in the median and were mostly too high, most of all in the magnets Fe and FeSn, at 1.7 and 2.6 times the measured."}, "notes": ["BoltzTraP2 interpolated the bands from 7530 irreducible k-points. The sums over the Fermi surface are at 300 K, without spin–orbit coupling. The plasma frequency is Drude's, unscreened. All electrons are taken to have one mean free path λ, which isn't calculated. Correlations that make electrons heavier are left out.", "These are the figures of the magnetic order that is given, and can change much with that order.", "The remaining notes are on the crystal's structure and ground state.", "r²SCAN puts the magnetic metals Cr, Fe and Co too low in energy beside many of their compounds, so one that has been made can seem unstable, most of all where that element is among its competing phases.", "r²SCAN can give a metal moments that are too large, or that the real one lacks, and can choose the wrong order."], "caution": "The crystal's structure or ground state is in some doubt; see the notes after the results.", "values": {"plasma_frequency_eV": 2.52, "rms_fermi_velocity_1e5_m_per_s": 3.02, "resistivity_times_mean_free_path_1e-16_ohm_m2": 25.5, "lowest_plasma_frequency_eV": 0.36, "highest_plasma_frequency_eV": 3.08, "resistivity_times_mean_free_path_along_best_axis_1e-16_ohm_m2": 17.2, "resistivity_times_mean_free_path_along_worst_axis_1e-16_ohm_m2": 884}, "structure": {"cell": {"a": 2.993, "c": 12.697}, "sites": [["Ti", "1a", 0, 0, 0], ["Cr", "1a", 0, 0, 0.3378], ["Cr", "1b", "1/3", "2/3", 0.499], ["Cr", "1b", "1/3", "2/3", 0.8269], ["Ga", "1a", 0, 0, 0.6643], ["Ga", "1b", "1/3", "2/3", 0.1724], ["C", "1c", "2/3", "1/3", 0.418], ["C", "1c", "2/3", "1/3", 0.9046]], "relaxed_in": "r²SCAN", "starting_structure": "a calculated one from the Open Quantum Materials Database"}, "ground_state": {"method": "r²SCAN", "program": "dft", "energy_above_hull_meV_per_atom": 44, "magnetic_order": "antiferromagnetic", "kind_of_order_is_decided_in_this_method": false}, "notes_on_the_results": {"notes": ["The plasma frequency is 3.08 eV in the ab plane and 0.36 along c, with a root mean square of 2.52. On their own k-mesh, these sums have 0.33 states per eV and atom at the Fermi level.", "The resistivity times λ is 17.2 × 10⁻¹⁶ Ω m² in the ab plane and 884 along c, with a harmonic mean of 25.5.", "The remaining notes are on the crystal's structure and ground state.", "The magnetic order is undecided, since the lowest states are too close to rank with confidence."]}, "run_times": {"this_property": ["r²SCAN single point with band energies, 26 runs (16 atoms, 576 k-points, spin-polarised): from 28 s (bands at 60 k-points) to 2.4 min (bands at 421 k-points) on 16 vCPUs, summing to 39 min.", "BoltzTraP2, band interpolation and Boltzmann transport, 5 runs (16 atoms, 20 bands): from 6 s (60 irreducible k-points) to 44 s (2,114 irreducible k-points) on 4 vCPUs (AMD EPYC), summing to 83 s.", "BoltzTraP2, band interpolation and Boltzmann transport (16 atoms, 20 bands, 7,530 irreducible k-points): 5.1 min on 32 vCPUs (AMD EPYC).", "Together these used 13 vCPU-hours."]}}